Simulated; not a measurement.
{"formula": "PaIO6", "space_group": "R-3", "property": "band gap", "method": {"name": "HSE06, without phonons or spin–orbit coupling, but for the values that name the coupling", "program": "dft", "known_error": "In our three tests on gaps that end in an empty f level, HSE06 without spin–orbit coupling lay 0 to 1.1 eV above the measured optical gap."}, "notes": ["The change that spin–orbit coupling makes to the gap is from HSE06 made self-consistent with it.", "Coordinates of k are in the reciprocal axes of the conventional cell.", "The remaining notes are on the crystal's structure and ground state.", "Few compounds of Pa have been made, so a missing competing phase is likelier than usual."], "values": {"band_gap_eV": 4.1, "gap_type": "indirect", "valence_top_at": "zone-boundary point k = (0.5, 0, 0.5)", "conduction_bottom_at": "zone-boundary point k = (0, 0, 1.5)", "least_direct_gap_eV": 4.3, "least_direct_gap_at": "zone-boundary point k = (0.5, 0, 0.5)", "band_gap_with_spin_orbit_eV": 4.06, "least_direct_gap_with_spin_orbit_eV": 4.21}, "structure": {"cell": {"a": 5.497, "c": 13.94}, "sites": [["Pa", "3a", 0, 0, 0], ["I", "3b", 0, 0, 0.5], ["O", "18f", 0.0255, 0.436, 0.244]], "relaxed_in": "r²SCAN", "starting_structure": "a calculated one from the Alexandria database"}, "ground_state": {"method": "r²SCAN", "program": "dft", "energy_above_hull_meV_per_atom": 2, "band_gap_eV": 2.86, "band_gap_with_spin_orbit_eV": 2.82, "magnetic_order": "none"}, "run_times": {"this_property": ["HSE06 single point with band energies, 2 runs (8 atoms): 12 s (3×3×3 k-mesh, bands at 2 k-points) and 42 s (98 k-points, bands at 3 k-points) on 16 vCPUs (AMD EPYC).", "HSE06+SOC single point with band energies (8 atoms, 3×3×3 k-mesh, bands at 2 k-points): 38 s on 16 vCPUs (AMD EPYC).", "Together these used 25 vCPU-minutes."]}}